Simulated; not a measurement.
{"formula": "BaCaPb", "space_group": "Pnma", "property": "elastic stiffness", "method": {"name": "r²SCAN, from the stresses under strains of about 1% with the atoms relaxed, at 0 K", "program": "dft", "known_error": "In our tests of r²SCAN on semiconductors and insulators without moments, the bulk modulus was typically 6% from the measured one (167 crystals), and the shear modulus 4%, mostly too high (57)."}, "notes": ["The constants are the independent ones, in Voigt's notation, with x along a and y in the plane of a and b.", "The first three moduli are a polycrystal's, as Hill's means of Reuss's and Voigt's bounds, and they give the sound speeds and the Debye temperature. The hydrostatic bulk modulus is a single crystal's, in the limit of zero pressure. The minimum conductivity is Cahill's estimate of what vibrations alone would carry in the same solid fully disordered, at high temperature, and isn't the crystal's.", "An elastically stable crystal can still have unstable vibrations.", "The values leave out spin–orbit coupling.", "The remaining notes are on the crystal's structure and ground state.", "The ground state's two gaps alone don't show whether spin–orbit coupling has inverted the bands.", "Without spin–orbit coupling, the gap in r²SCAN of a compound of Pb, Bi or Po can be far wider than the real one, as it is in PbTe and Bi₂Te₃.", "With spin–orbit coupling a gap in r²SCAN is usually too narrow, unless the bands are inverted, so it needn't be nearer the real one than the gap without."], "structure": {"cell": {"a": 8.955, "b": 5.354, "c": 9.745}, "sites": [["Ba", "4c", 0.0208, 0.25, 0.1816], ["Ca", "4c", 0.144, 0.25, 0.5724], ["Pb", "4c", 0.2758, 0.25, 0.8927]], "relaxed_in": "r²SCAN", "starting_structure": "a calculated one from the Materials Project"}, "values": {"bulk_modulus_GPa": 27.7, "shear_modulus_GPa": 18.6, "young_modulus_GPa": 45.6, "poisson_ratio": 0.23, "elastically_stable": true, "elastic_constants_GPa": {"C11": 50.4, "C12": 14.8, "C13": 16.3, "C22": 54.3, "C23": 20.9, "C33": 41.4, "C44": 24.5, "C55": 16.8, "C66": 23.1}, "density_g_per_cm3": 5.47, "hydrostatic_bulk_modulus_GPa": 27.5, "bulk_modulus_bounds_GPa": [27.5, 27.8], "shear_modulus_bounds_GPa": [18.0, 19.2], "universal_anisotropy_index": 0.32, "bulk_over_shear_modulus": 1.49, "young_moduli_along_x_y_z_GPa": [43.0, 42.8, 30.9], "linear_compressibilities_along_x_y_z_per_TPa": [12.4, 9.46, 14.5], "longitudinal_sound_speed_km_per_s": 3.1, "transverse_sound_speed_km_per_s": 1.84, "mean_sound_speed_km_per_s": 2.04, "debye_temperature_K": 179, "minimum_lattice_thermal_conductivity_W_per_m_K": 0.33}, "ground_state": {"method": "r²SCAN", "program": "dft", "energy_above_hull_meV_per_atom": 0, "magnetic_order": "none"}, "run_times": {"this_property": ["r²SCAN relaxation in a fixed cell for the elastic constants, 7 runs (12 atoms, 128 k-points): from 30 s (2 steps) to 82 s (4 steps) on 4 vCPUs, summing to 7.5 min."]}}